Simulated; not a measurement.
{"formula": "SrNiO3", "space_group": "Pm-3m", "property": "relaxed structure and formation energy", "method": {"name": "r²SCAN+U (U = 2.4 eV on Ni)", "program": "dft", "known_error": "On oxides and halides with a U in our tests, it missed measured formation enthalpies by 0.03 eV per atom and volumes by 1% on average. Its competing phases and elements may have used any of our builds. Put on one zero, their energies agreed within 0.13 meV per atom in nine of ten, but about one magnetic run in fifty ended in another state."}, "notes": ["A learned potential took the relaxation's first steps, and DFT finished it. No distortion of lower symmetry was looked for, except any that an order of spins or orbitals brings, so the crystal may be unstable against one.", "The hull is built from a list of measured and predicted phases of these elements, in the same method. Most of those were relaxed by a learned potential and then loosely by DFT, which in a few left the potential's cell as it was.", "The energies of the metals with a U, and of O₂, F₂ and Cl₂, each have a shift that is fitted to measured formation enthalpies.", "The states at the Fermi level are averaged over about 0.1 eV.", "The formation energy is relative to fcc Sr (ferromagnetic in r²SCAN, unlike the real metal; the moments lower that metal by about 8 meV per Sr atom), Ni's fitted energy and O₂'s fitted energy.", "r²SCAN+U can choose the wrong magnetic order, or give one to a crystal that really has none."], "caution": "Some of these results are doubtful; see the notes after them.", "values": {"formation_energy_eV_per_atom": -1.723, "energy_above_hull_meV_per_atom": 147, "band_gap_eV": 0.0, "states_at_fermi_level_per_eV_per_atom": 0.48, "unenhanced_sommerfeld_coefficient_mJ_per_K2_per_mol_of_atoms": 1.14, "density_g_per_cm3": 5.73, "volume_Å3_per_atom": 11.26, "magnetic_order": "ferrimagnetic", "kind_of_order_is_decided_in_this_method": true, "net_moment_μB_per_formula_unit": 0.0, "dimensions_of_bonding": 3, "is_polar": false, "nearest_neighbours_Å": {"Ni–O": 1.92, "Sr–O": 2.71}, "neighbours": {"Sr": "12 O at 2.71 Å [SrO₁₂ cuboctahedron]", "Ni": "6 O at 1.92 Å [NiO₆ octahedron]", "O": "2 Ni at 1.92 Å (180° apart) and 4 Sr at 2.71 Å"}, "shortest_distances_of_other_pairs_Å": {"Sr–Ni": 3.32, "Sr–Sr": 3.83, "Ni–Ni": 3.83}, "lowest_mixture_of_other_formulas": [{"formula": "Sr6Ni5O15", "space_group": "R32", "share_of_atoms": 0.867, "formation_energy_eV_per_atom": -2.006, "structure_is_by_analogy": true}, {"formula": "Ni7O8", "space_group": "Fm-3m", "share_of_atoms": 0.071, "formation_energy_eV_per_atom": -1.166, "structure_is_from": "our own calculations"}, {"formula": "O2", "share_of_atoms": 0.062}], "energy_above_that_mixture_meV_per_atom": 99}, "structure": {"cell": {"a": 3.833}, "sites": [["Sr", "1a", 0, 0, 0], ["Ni", "1b", 0.5, 0.5, 0.5], ["O", "3c", 0, 0.5, 0.5]], "relaxed_in": "r²SCAN+U (U = 2.4 eV on Ni)", "before_relaxation": {"source": "a calculated one from the Materials Project", "space_group": "Pnma", "cell": {"a": 5.516, "b": 7.798, "c": 5.491}, "sites": [["Sr", "4c", 0.0053, 0.25, 0.4991], ["Ni", "4a", 0, 0, 0], ["O", "4c", 0.0068, 0.25, 0.988], ["O", "8d", 0.2393, 0.5064, 0.7392]]}}, "notes_on_the_results": {"notes": ["The crystal's relaxation began in space group Pnma with 20 atoms in the primitive cell, and ended within 0.03 Å of the higher symmetry of space group Pm-3m.", "Through its 12 O, Sr shares faces with 6 Sr and 8 Ni, and corners with 12 Sr. Through its 6 O, Ni shares faces with 8 Sr, and corners with 6 Ni (Ni–O–Ni 180°).", "The crystal lies 147 meV per atom above another structure of this formula, one from our own calculations in space group Pnma. That structure has a formation energy of −1.870 eV per atom and 12.0 Å³ per atom, and is listed with 20 atoms in its primitive cell. On its own mesh of k-points, that structure's gap is 2.0 eV in r²SCAN+U.", "Occupations of the d shells' natural orbitals, out of 1 for each spin, with U = 2.4 eV on Ni: Ni, majority 1.00 × 3, 0.81 × 2 and minority 1.00 × 3, 0.25 × 2.", "The electrons with a U may settle in several states, and this is the lowest that a search found in this cell.", "The crystal comes out as a metal with its U, which suits insulators: a U favours moments, and an order of charges or orbitals that would open a gap can be missed."]}, "run_times": {"relaxation_and_ground_state": ["The learned potential PET-OMat, first guess at the structure, which DFT may not use (20 atoms): 9 s on 4 vCPUs (Intel Xeon).", "r²SCAN+U single point, 27 runs: from 14 s (20 atoms, 90 k-points, light settings) to 42 s (20 atoms, 36 k-points, spin-polarised) on 4 vCPUs (Intel Xeon), summing to 11 min.", "r²SCAN+U single point, 9 runs (40 atoms, spin-polarised): from 18 s (48 k-points, light settings) to 70 s (196 k-points) on 16 vCPUs, summing to 5.3 min.", "r²SCAN+U search for the lowest filling of the orbitals, 3 runs (20 atoms, 18 k-points, spin-polarised, light settings): 23 to 67 s each on 4 vCPUs (Intel Xeon), summing to 2.5 min.", "r²SCAN+U relaxation, 6 runs (spin-polarised): from 29 s (20 atoms, 200 k-points, 7 steps) to 2.3 min (40 atoms, 196 k-points, 6 steps) on 16 vCPUs, summing to 9.4 min.", "r²SCAN+U single point (20 atoms, 90 k-points, spin-polarised, light settings): 73 s on 16 vCPUs (AMD EPYC).", "r²SCAN+U single point with band energies (5 atoms, 1,458 k-points, bands at 322 k-points, spin-polarised): 12 s on 16 vCPUs (Intel Xeon).", "r²SCAN+U single point with band energies (5 atoms, 1,458 k-points, bands at 13 k-points, spin-polarised): 16 s on 4 vCPUs (Intel Xeon).", "Together these used 5.2 vCPU-hours."]}}